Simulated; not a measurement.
{"film": "hydrogenated amorphous carbon (a-C:H) with 36% H", "guest": "Y", "method": "Plane-wave PAW DFT in our DFT code, at Γ, in fixed periodic cells with one added atom of the guest. Many starts were proposed by a learned potential, and r²SCAN found every structure here, with a cutoff of 330 eV, coarse grids and a held total spin. Energies are single points at those structures, with a free spin and the program's search for lower electronic states, in r²SCAN, r²SCAN+rVV10 and PBEsol at 570 eV, and in HSE06 and DD-PBE0 at 510 eV. (The cutoffs are smooth, and the program's warnings quote their upper ends, 10% higher.) Another method may prefer another site, spin or path than r²SCAN's. DD-PBE0 is PBE0 with 1/ε∞ of exact exchange, here 0.27. A full shell with a wide gap was tested for a magnetic state only in r²SCAN. There is no spin–orbit coupling, and no thermal or zero-point term. A cell's highest filled and lowest empty Kohn–Sham levels are given where they lie at the guest, shifted for its images, which can put them outside the gap.", "cells": "The film is modelled by 5 periodic cells, with no surface, which were chosen from 12 for a low energy and a wide gap. Each was built from chosen groups, with no dangling bond, by Wooten, Winer and Weaire's bond switching on our own rough springs, at a chosen 1.75 g/cm³, so its chemistry is assumed, and a deposited film has more defects. The learned potential PET-MAD-S 1.6 then relaxed each, with or without a brief anneal, and kept whichever of 20 or more local disturbances lowered it, and r²SCAN+rVV10 relaxed it to zero stress. This record uses 2 of them.", "check_against_measurements": "We found no measured energy of solution or charge level to check these against. Ten ions' bonds in silica, two silicate glasses and As₂Se₃ were a mean of 3.7% from those in X-ray absorption, and mostly too long, which missed our mark of 3%. The measured ions have compensating charges nearby, which these lack, and six are in a glass of another composition.", "known_errors": "Cells scatter by a median 0.14 eV, and in 10 trials another seed's first search moved the stablest energy by a mean of 0.15 eV (each about 6% of a typical one), and at worst by 0.65 eV. In cells four times as large, 9 energies at charge +1 moved by a mean of 0.02 eV (about 1%), 16 at +2 by 0.10 eV (2%), and 10 at higher charges by 0.25 eV (5%), and at worst by 0.53 eV. About a tenth of charged sites have a potential that is centred away from the guest, and can be further off. VASP's r²SCAN, at the same structures, differed from 21 energies of solution by a mean of 0.04 eV (1.5%). A search twice as hard found a site over 0.1 eV lower for 16 of 81 charges, and ended that much higher for 3. Real films have rarer and deeper sites, and other defects, than a few small cells do, and their density may differ.", "film_alone": {"atoms_in_a_cell": {"C": 96, "H": 54}, "density_g_per_cm3": 1.75, "r²SCAN_permittivity_at_Γ_as_a_median_of_three_cells": {"static": 3.82, "optical": 3.73}, "gap_at_Γ_eV": {"r²SCAN": 2.42, "r²SCAN+rVV10": 2.41, "PBEsol": 2.22, "HSE06": 3.15, "DD-PBE0": 4.03}}, "definitions": "An energy of solution is that of moving one atom from its own crystal (hcp Y, relaxed in each semilocal method on a dense mesh), or from the vacuum, to the lowest site found in a cell. Any electrons go to or from the middle of that method's gap. A real contact sets another Fermi level, and each eV higher adds the charge × 1 eV, so a negative energy needn't mean that the metal dissolves. A charge is the whole cell's, and needn't be the guest's oxidation state. Its images are corrected by Kumagai and Oba's scheme. Charges from 0 to +2 were tried. A learned potential relaxed over 100 starts in a cell, in its voids and its bonds, and at each charge r²SCAN relaxed the lowest few and some others. The guest replaces no atom, so a slow reaction with the film could end lower. A charge has values only if r²SCAN leaves no loose electron, hole or spin in the film in at least half of the cells, though the film's own bonds may take up or give a pair of electrons. A level under 0 or over the gap lies in a band. Two of the film's atoms count as bonded up to 0.33 Å over their covalent radii's sum, unless both are Si, Ge, B or P and they share two or more N, O or C neighbours. A bond is listed as broken or made only if their distance also changes by over 0.5 Å, and a metal's contacts with metals, Si or Ge aren't listed.", "stablest_charge_at_mid-gap": {"r²SCAN": "+1", "r²SCAN+rVV10": "+1", "PBEsol": "+1", "HSE06": "+1", "DD-PBE0": "+1"}, "its_mean_energy_of_solution_eV": {"from_its_crystal": {"r²SCAN": -0.25, "r²SCAN+rVV10": -0.45, "PBEsol": -0.25}, "from_the_free_atom": {"r²SCAN": -4.36, "r²SCAN+rVV10": -4.79, "PBEsol": -4.86, "HSE06": -3.99, "DD-PBE0": -3.99}}, "references'_moments_μB": {"the_free_atom": 1.0, "an_atom_of_its_crystal": {"r²SCAN": 0.7, "r²SCAN+rVV10": 0.6, "PBEsol": 0.0}}, "mean_charge_levels_over_the_valence_edge_eV": {"r²SCAN": {"+2/+1": -0.71}, "r²SCAN+rVV10": {"+2/+1": -0.7}, "PBEsol": {"+2/+1": -0.7}, "HSE06": {"+2/+1": -0.4}, "DD-PBE0": {"+2/+1": 0.03}}, "methods_agree_on": {"the_stablest_charge": true, "the_sign_from_its_crystal": true, "the_sign_from_the_free_atom": true}, "by_charge": {"+1": {"mean_from_its_crystal_eV": {"r²SCAN": -0.25, "r²SCAN+rVV10": -0.45, "PBEsol": -0.25}, "mean_from_the_free_atom_eV": {"r²SCAN": -4.36, "r²SCAN+rVV10": -4.79, "PBEsol": -4.86, "HSE06": -3.99, "DD-PBE0": -3.99}, "r²SCAN_lowest_sites": {"cell 1": {"from_its_crystal_eV": 0.44, "charge_correction_in_that_eV": 0.54, "film's_bonds_changed": {"broken": {"C–C": 1}}, "neighbours_Å": "H 2.25, C 2.33, C 2.37, H 2.41, C 2.52, C 2.73, C 2.94", "guest's_Bader_charge_e": 1.96, "cell's_moment_μB": 0, "atoms_within_3.6_Å_of_the_guest_xyz": "H -1.95 -1.07 -0.36; C -1.42 1.73 -0.66; C 1.23 0.13 2.02; H -0.26 -0.77 -2.27; C 0.59 -1.38 -1.96; C 2.23 -0.37 1.12; C 0.87 1.51 1.89; C 1.32 2.26 0.81; C 2.15 1.68 -0.21; C 2.82 0.57 0.19; H -1.46 1.84 -1.75; C -2.29 -1.80 0.39; C 0.01 -2.94 0.10; H -2.49 0.03 1.58; C -1.08 -2.62 0.86; H 0.81 -0.49 2.81; C 2.56 -1.62 0.64; C 0.32 -2.76 -1.40; C -1.69 2.91 -0.06; C 1.75 -1.28 -2.65; H -0.93 1.39 3.00; C -2.95 -0.96 1.52; H 1.50 0.68 -3.08; H -2.12 2.13 1.81; H 1.80 1.97 -2.30; C -0.09 2.08 2.91"}, "cell 2": {"from_its_crystal_eV": -0.95, "charge_correction_in_that_eV": 0.62, "film's_bonds_changed": {"broken": {"C–H": 5}, "made": {"C–H": 5, "C–C": 1}}, "neighbours_Å": "C 2.32, C 2.51, C 2.53, C 2.55, C 2.55", "guest's_Bader_charge_e": 1.95, "cell's_moment_μB": 0.0, "guest's_Hirshfeld_moment_μB": 0.07, "atoms_within_3.6_Å_of_the_guest_xyz": "C 0.64 2.10 -0.77; C -1.79 1.60 -0.76; C -2.29 -1.08 0.15; C -2.17 -0.29 1.31; C -1.13 -0.59 2.21; C -0.57 2.23 -1.39; C -1.48 -2.25 -0.17; C -0.52 -1.91 1.98; C -2.38 0.60 -1.49; H -1.32 2.26 1.24; C -0.81 -2.82 0.95; C -2.22 2.09 0.64; C -0.92 -0.75 -3.08; C -3.25 -0.51 -0.86; H 0.86 3.19 1.10; C -3.04 0.96 1.47; C -1.96 0.36 -2.91; C -1.33 -2.93 -1.54; C 1.89 2.78 -1.27"}}}, "+2": {"mean_from_its_crystal_eV": {"r²SCAN": 1.67, "r²SCAN+rVV10": 1.45, "PBEsol": 1.57}, "mean_from_the_free_atom_eV": {"r²SCAN": -2.44, "r²SCAN+rVV10": -2.88, "PBEsol": -3.05, "HSE06": -2.02, "DD-PBE0": -2.01}, "r²SCAN_lowest_sites": {"cell 1": {"from_its_crystal_eV": 2.55, "charge_correction_in_that_eV": 1.96, "film's_bonds_changed": "none", "neighbours_Å": "H 2.22, C 2.39, H 2.40, C 2.41, C 2.45, C 2.46, C 2.64, C 2.65, C 2.77, C 2.79, C 2.81", "guest's_Bader_charge_e": 1.89, "cell's_moment_μB": 1.0, "guest's_Hirshfeld_moment_μB": 0.2, "highest_filled_level": {"over_the_film's_valence_edge_eV": -1.19, "share_on_the_guest": 0.18}, "lowest_empty_level": {"over_the_film's_valence_edge_eV": -0.36, "share_on_the_guest": 0.19}, "atoms_within_3.6_Å_of_the_guest_xyz": "H -1.96 -0.95 -0.44; C 1.25 0.35 2.01; H -0.27 -0.61 -2.31; C 0.59 -1.21 -1.99; C 2.20 -0.15 1.08; C 0.63 1.60 1.75; C -0.29 2.59 -0.42; C 0.96 2.42 0.49; C 2.04 1.83 -0.37; C 0.01 -2.79 0.05; C -1.08 -2.46 0.82; C -2.30 -1.66 0.35; C 2.76 0.79 0.12; H -2.49 0.18 1.57; C 2.55 -1.42 0.62; H -0.06 2.59 -1.49; C 0.31 -2.61 -1.45; H 0.93 -0.25 2.86; C 1.74 -1.12 -2.70; C -2.97 -0.81 1.48; H 1.47 0.84 -3.12"}, "cell 2": {"from_its_crystal_eV": 0.79, "charge_correction_in_that_eV": 2.08, "film's_bonds_changed": {"broken": {"C–H": 5}, "made": {"C–H": 5, "C–C": 1}}, "neighbours_Å": "C 2.29, C 2.52, C 2.57, C 2.70, C 2.86", "guest's_Bader_charge_e": 1.97, "cell's_moment_μB": 1.0, "guest's_Hirshfeld_moment_μB": 0.01, "atoms_within_3.6_Å_of_the_guest_xyz": "C 0.57 2.19 -0.36; C -1.84 1.68 -0.33; C -2.29 -1.01 0.58; C -0.64 2.31 -0.99; C -1.54 -2.20 0.31; C -2.43 0.67 -1.05; C -2.13 -0.18 1.73; C -0.94 -0.71 -2.60; C -1.10 -0.52 2.60; C -0.52 -1.83 2.40; H -1.33 2.35 1.63; C -0.83 -2.76 1.41; C -2.01 0.41 -2.47; C -2.26 2.18 1.07; C -3.27 -0.45 -0.41; C -1.36 -2.87 -1.07; H -0.35 -3.30 -1.07; C 1.83 2.86 -0.84; C -1.56 -2.08 -2.38"}}}}, "charges_with_no_value": {"0": "In r²SCAN an electron lies in the film, away from the guest, in most or all of the cells."}, "doubts": ["Some of these results are doubtful; see the notes after them."], "notes_on_the_results": {"doubts": ["The search found the cell lower at mid-gap at charge 0, which has no value.", "At charge +1 in cell 2, the state in r²SCAN, r²SCAN+rVV10 and DD-PBE0 has opposite spins on different atoms, but the structure was found without spin.", "At charge +1 in cell 2, the film ends 0.31 eV lower in r²SCAN once the guest is taken out again, and that gain isn't counted.", "At charge +2 in cell 2, in r²SCAN, r²SCAN+rVV10, PBEsol and HSE06, a hole lies in the film, or in a new bond between its anions.", "At charge +2 in cell 2, in DD-PBE0, much of the spin lies in the film, away from the guest.", "At charge +2 in cell 2, the film ends 0.31 eV lower in r²SCAN once the guest is taken out again, and that gain isn't counted."]}, "run_times": ["the guest's starting places, by geometry alone, 2 runs: 28 to 30 s each on 4 vCPUs (Intel Xeon).", "relaxations with a learned potential, and not DFT, 12 runs (151 atoms): 8 to 31 s each on one shared H100.", "relaxations at each charge, in r²SCAN at the searches' cutoff, in our DFT code, 2 runs (151 atoms): 100 to 115 s each on one H100.", "single points in r²SCAN, then r²SCAN+rVV10, then PBEsol, with the search for lower states, in our DFT code, 6 runs (150 to 151 atoms): 64 to 472 s each on 8 vCPUs (AMD EPYC, AMD EPYC 9755, Intel Xeon).", "single points in HSE06, then DD-PBE0, with the search for lower states, in our DFT code, 2 runs (150 atoms): 14 s each on one H200.", "single points in HSE06, then DD-PBE0, with the search for lower states, in our DFT code, 4 runs (151 atoms): 24 to 42 s each on one H100.", "relaxations of the film with the guest taken out, in r²SCAN at the searches' cutoff, in our DFT code, 2 runs (150 atoms): 130 to 173 s each on 4 vCPUs (AMD EPYC 9755, Intel Xeon).", "relaxations at each charge, in r²SCAN at the searches' cutoff, in our DFT code (151 atoms): 317 s on 4 vCPUs (Intel Xeon).", "single points in r²SCAN, with the search for lower states, in our DFT code (150 atoms): 231 s on 8 vCPUs (Intel Xeon).", "the free atom in r²SCAN, in our DFT code (1 atoms): 145 s on 8 vCPUs (AMD EPYC).", "the free atom in r²SCAN+rVV10, in our DFT code (1 atoms): 207 s on 8 vCPUs (AMD EPYC).", "the free atom in PBEsol, in our DFT code (1 atoms): 84 s on 8 vCPUs (AMD EPYC).", "the free atom in HSE06, in our DFT code (1 atoms): 171 s on 8 vCPUs (AMD EPYC).", "the free atom in DD-PBE0, in our DFT code (1 atoms): 225 s on 8 vCPUs (Intel Xeon).", "the guest's own crystal, relaxed in r²SCAN, in our DFT code (2 atoms): 64 s on 8 vCPUs (AMD EPYC).", "the guest's own crystal, relaxed in r²SCAN+rVV10, in our DFT code (2 atoms): 63 s on 8 vCPUs (AMD EPYC).", "the guest's own crystal, relaxed in PBEsol, in our DFT code (2 atoms): 26 s on 8 vCPUs (AMD EPYC)."]}